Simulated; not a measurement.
{"formula": "Bi2MnTe4", "space_group": "R-3m", "property": "the elastic constants, and the bulk, shear and Young's moduli", "method": {"name": "small strains, starting from the crystal as relaxed in rVV10", "program": "VASP 6.6.1", "run_in": "rVV10", "as_run": ["VASP strained the relaxed crystal, in rVV10."], "in_general": "The cell is strained slightly along each independent direction, its atoms are relaxed, and the elastic constants are read from the stresses, in the ground state's own method and magnetic order. The moduli are Hill's means for a dense polycrystal at 0 K. They say how a perfect crystal gives at first, and nothing of when it yields or breaks. Our DFT code, VASP or ABINIT gives the forces and stresses, and our own scripts fit the constants to them. Outside our DFT code they also relax the atoms, and they correct VASP's stress for its cutoff."}, "notes": ["VASP strained the relaxed crystal, in rVV10."], "structure": {"cell": {"a": 4.393, "c": 41.462}, "sites": [["Bi", "6c", 0, 0, 0.4228], ["Mn", "3a", 0, 0, 0], ["Te", "6c", 0, 0, 0.1322], ["Te", "6c", 0, 0, 0.2968]], "relaxed_in": "rVV10", "starting_structure": "a measured one from the Crystallography Open Database"}, "values": {"bulk_modulus_in_GPa": 35, "shear_modulus_in_GPa": 18, "Young's_modulus_in_GPa": 46}, "notes_on_the_results": {"notes": ["Elastic constants in GPa (atoms relaxed under strains of about 1%, x along a and y in the plane of a and b, averaged over magnetic domains): C₁₁ = 63.4, C₁₂ = 24.9, C₁₃ = 25.0, C₃₃ = 44.9, C₄₄ = 21.6, C₁₄ = 6.9.", "A polycrystal, by Hill's mean: bulk modulus 35.2 GPa, shear modulus 17.8 GPa, Young's modulus 45.6 GPa, Poisson's ratio 0.28."]}, "run_times": {"this_calculation": ["The learned potential PET-OMat, finite-difference Hessian to precondition DFT's relaxation, 9 runs (14 atoms): 12 to 13 s each on 4 vCPUs (AMD EPYC), summing to 1.9 min.", "VASP, rVV10 relaxation in a fixed cell for the elastic constants, 9 runs (14 atoms, 726 k-points, spin-polarised): from 97 min (2 steps) to 5.4 h (4 steps) on 16 vCPUs, summing to 32 h.", "VASP, rVV10 single point for the elastic constants (14 atoms, 726 k-points, spin-polarised): 64 min on 16 vCPUs (AMD EPYC).", "Together these used 532 vCPU-hours."]}}